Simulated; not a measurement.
{"formula": "Rh", "space_group": "Fm-3m", "property": "relaxed structure and ground state", "method": {"name": "LDA", "program": "dft", "in_general": "The crystal is relaxed with density functional theory in a plane-wave PAW code, using LDA, the local density approximation, with spin. DFT starts from a learned potential's guess (PET-MAD or PET-OMat) where that lies near the starting structure, and from the starting structure too where the guess goes far. A few collinear magnetic orders are tried wherever a moment survives, and the relaxation keeps the starting symmetry unless such an order lowers it. All this is at 0 K, for perfectly ordered crystals, without zero-point energy, spin–orbit coupling, a Hubbard U or long-range dispersion forces."}, "values": {"volume_Å3_per_atom": 13.22, "density_g_per_cm3": 12.92, "formation_energy_eV_per_atom": 0.0, "band_gap_eV": 0.0, "magnetic_order": "none"}, "structure": {"cell": {"a": 3.754}, "sites": [["Rh", "4a", 0, 0, 0]], "relaxed_in": "LDA", "starting_structure": "a measured one from the Crystallography Open Database", "before_relaxation": {"space_group": "Fm-3m", "cell": {"a": 3.803}, "sites": [["Rh", "4a", 0, 0, 0]]}}, "measured": ["Measured at an unlisted temperature: a = 3.803 Å (Wyckoff, Crystal Structures, volume 1, 1963; COD 9008482). The relaxed volume is 3.8% smaller."], "notes_on_the_results": {"notes": ["Relaxed Rh: space group Fm-3m, 1 atom in the primitive cell, 13.22 Å³ per atom, 12.92 g/cm³", "Neighbours: Rh has 12 Rh at 2.65 Å [cuboctahedron].", "Formation energy: 0.000 eV per atom, from fcc Rh (space group Fm-3m).", "Magnetism: no moments. No lower state came from starting with parallel or opposed spins.", "Band gap (LDA): none, so it is a metal. The density of states at the Fermi level, averaged over about 0.1 eV, is 1.20 per eV per atom."]}, "run_times": {"this_calculation": ["LDA single point, 5 runs: from 1 s (1 atom, 9×9×9 k-mesh, spin-polarised) to 45 s (2 atoms, 2,048 k-points, spin-polarised, light settings) on 4 vCPUs, summing to 52 s.", "LDA relaxation, 2 runs (1 atom, 4 steps): 2 s (19×19×19 k-mesh) and 4 s (25×25×25 k-mesh) on 4 vCPUs (AMD EPYC).", "LDA single point with band energies (1 atom, 15×15×15 k-mesh, bands at 467 k-points): 1 s on 4 vCPUs (AMD EPYC).", "Together these used 3.9 vCPU-minutes."]}}